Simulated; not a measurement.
{"fragment": "RhCl(CO)2", "formula": "RhC2O2Cl", "face": "Rh(211)", "about": "Part of a network of reactions for the thermal atomic layer deposition of Rh on itself. The slab was cut from the crystal at rev-vdW-DF2's lattice (a = 3.811 Å), and is 8.4 Å thick, with its lowest 50% of atoms held. It has (111) terraces three atoms wide, between (100) steps. In rev-vdW-DF2's tests of this slab with Cl, CO and an adatom, a finer k-mesh than the energies' moved an energy of adsorption by up to 0.02 eV (1.3%), a wider cell (where the site was the same) by 0.006 eV (0.4%), and more held layers by 0.03 eV (1.7%), where the percentages are of those energies' mean size. The clean slab has no moment in rev-vdW-DF2, but r²SCAN+rVV10 has a magnetic state that is 2 meV an atom lower, which isn't used.", "method": "Plane-wave PAW DFT. rev-vdW-DF2 made the structures and vibrations, from starts that learned potentials proposed, and r²SCAN+rVV10, optB88-vdW and RPBE are single points on those structures. optB88-vdW is close kin to rev-vdW-DF2, so their agreement shows little, and RPBE has no dispersion, so it binds large fragments too weakly. A star marks what is adsorbed. Each fragment is alone in its cell on a clean face, where a film that grows is crowded and rough. Energies are electronic, with no zero-point energy unless they say so. The slab is Rh72, with its lowest 36 atoms held, in a cell of 1.07 nm² by 25 Å, with a dipole correction. Its k-mesh is 2×2 shifted for structures and 3×3 for energies, which are extrapolated from a Gaussian smearing of 0.2 eV. Each energy had a search for lower electronic states. rev-vdW-DF2's also tested for a magnet, and the other methods have spin only where it found one. Free molecules and solids were relaxed in rev-vdW-DF2 too, in cells and meshes of their own, and each method has one cutoff for them and the slab. Atoms count as bonded within 1.22 times the sum of their covalent radii plus 0.1 Å, and hollows of different stacking aren't told apart. Wavenumbers are with the slab held still, so by the reduced mass the stretch of a bond to one of its atoms is too low, by up to about half where that atom is much the lighter.", "search": "The learned potential PET-MAD relaxed 112 starts, which were made by bringing the free molecule down onto the face, and as that could put its centre on the slab, 72 more that were docked. It then tried 96 changes to the lowest. Another learned potential relaxed 144 more starts. DFT relaxed 5 of the proposed structures.", "known_errors": ["Against 9 binding energies of H, O and small molecules on Ru, Rh and Ir, derived from measurements, the mean absolute error was 0.33 eV (29% of the mean size) in rev-vdW-DF2, 0.49 (43%) in r²SCAN+rVV10, 0.33 (29%) in optB88-vdW and 0.29 (25%) in RPBE. In rev-vdW-DF2, all of them were too strong. RPBE's error is mostly that of NH₃ and two alkanes, which it binds too weakly or not at all. In rev-vdW-DF2, 7 differences between them of over 0.2 eV (0.61 on average) were 25% off, and 100% had the right sign. So rev-vdW-DF2 missed our pass mark (0.2 eV and 25%, with differences under 50% off and 85% right in sign). Trends between faces are barely tested. No measured case had a halogen, a precursor or a large ligand, or was on Mo or a compound.", "In all 26 whole reactions that were checked against tabulated enthalpies (of metal halides, carbonyls and RuO₄), all four methods put the way from the gaseous precursor to the film too far uphill, by a mean 1.6 to 1.9 eV a molecule (47% to 57% of the mean size). Their spread doesn't show this error, and how it's shared among the steps is unknown.", "A random 75 early fragments were searched again, about three times as hard and from another seed. In rev-vdW-DF2 that found a state over 0.1 eV lower (3% of a mean formation energy) in 6 of them, by at most 0.8 eV. The larger ones among them had had about 50 to 65 starts on PET-MAD, where later ones have 112."], "first_starts_that_became_something_else_on_PET-MAD": {"Rh(CO)2* + Cl*": 28}, "adsorption_energy_eV": {"reaction": "RhCl(CO)2(g) → RhCl(CO)2*", "rev-vdW-DF2": -4.38, "r²SCAN+rVV10": -4.92, "optB88-vdW": -4.29, "RPBE": -2.63, "range": "2.29 eV, 56% of their mean size (0.63 eV without RPBE)", "signs": "agree"}, "formation_energy_eV": {"reaction": "Rh(solid) + 2 CH4(g) + 2 H2O(g) + HCl(g) → RhCl(CO)2* + 6.5 H2(g)", "rev-vdW-DF2": 0.65, "r²SCAN+rVV10": 0.72, "optB88-vdW": 0.5, "RPBE": 2.0, "range": "1.50 eV, 155% of their mean size (0.22 eV without RPBE)", "signs": "agree"}, "desorption": {"about": "Whole, by detailed balance with an ideal gas, assuming that every collision sticks with no barrier, on 15 sites a nm². It may react sooner. The adsorbate's atoms vibrate harmonically on a rigid slab, with imaginary modes and those under 50 cm⁻¹ raised to that, which understates the entropy of what is loosely bound.", "°C": [200, 300, 400], "rev-vdW-DF2_zero_point_change_on_adsorbing_eV": -0.04, "free_energy_of_adsorption_at_10_Pa_eV": {"rev-vdW-DF2": [-3.04, -2.77, -2.5], "r²SCAN+rVV10": [-3.58, -3.31, -3.04], "optB88-vdW": [-2.94, -2.67, -2.4], "RPBE": [-1.29, -1.02, -0.75]}, "log10_rate_constant_per_s": {"rev-vdW-DF2": [-28.6, -20.6, -15.0], "r²SCAN+rVV10": [-34.4, -25.4, -19.1], "optB88-vdW": [-27.6, -19.8, -14.3], "RPBE": [-10.0, -5.2, -1.9], "range": [24.4, 20.2, 17.2], "range_without_RPBE": [6.8, 5.6, 4.8]}}, "in_rev-vdW-DF2": {"bonded": "Rh to 5 Rh; C to 1 Rh (×2); Cl to 3 Rh", "bonds_to_the_slab_Å": {"Rh1–Rh(s)": [2.71, 2.72, 2.74, 2.77, 2.79], "C2–Rh(s)": [1.98], "C4–Rh(s)": [1.94], "Cl6–Rh(s)": [2.51, 2.54, 2.76]}, "own_bonds_Å": {"Rh1–C2": 2.04, "C2–O3": 1.18, "Rh1–C4": 2.03, "C4–O5": 1.18, "Rh1–Cl6": 2.5}, "bader_charge_e": -0.57, "bader_charges_e": {"Rh1": 0.29, "C2": 0.84, "O3": -1.06, "C4": 0.82, "O5": -1.07, "Cl6": -0.4}, "work_function_eV": {"clean": 5.15, "with_it": 5.68}, "d_band_centre_of_the_bonded_atoms_when_clean_eV": -1.75, "largest_move_of_a_slab_atom_Å": 0.12, "wavenumbers_cm-1": "34 55 71 83 100 129 153 178 194 196 306 345 362 366 373 389 1805 1831", "poses_and_their_eV_above_it_on_the_structures_mesh": [["Rh to 5 Rh; C to 1 Rh (×2); Cl to 3 Rh", 0.0], ["Rh to 4 Rh; C to 1 Rh (×2); Cl to 2 Rh", 0.01], ["Rh to 5 Rh; C to 1 Rh; Cl to 3 Rh", 0.06]], "structure_Å": "Rh1 0.00 0.00 0.95; C2 -1.84 -0.10 1.81; O3 -2.25 0.23 2.86; C4 0.68 -1.79 1.62; O5 1.33 -1.96 2.59; Cl6 0.32 2.44 1.42; Rh(s) -0.96 0.83 -1.44; Rh(s) 1.17 -0.88 -1.42; Rh(s) 1.52 1.65 -0.68; Rh(s) -0.22 -2.59 0.09; Rh(s) -2.42 -0.89 0.10; Rh(s) -0.64 3.40 -0.69; Rh(s) 1.85 4.25 0.01"}, "doubts": ["Some of these results are doubtful; see the notes after them."], "notes_on_the_results": {"doubts": ["In DFT 2 of its 5 starts didn't stay whole, and the lowest of those became Rh(CO)2* + Cl*, so this minimum may be a high and short-lived one, whose energy is no guide to how strongly the face binds it."]}, "run_times": ["a search for a fragment's poses with the learned potential PET-MAD (78 atoms): 1,270 s on 16 vCPUs (AMD EPYC).", "relaxations with a learned potential, and not DFT (78 atoms): 33 s on one shared H100.", "rev-vdW-DF2 relaxation of a slab, 6 runs (72 to 78 atoms): 34 to 1,185 s each on 16 vCPUs (AMD EPYC, Intel Xeon).", "rev-vdW-DF2 single point on a slab, with a search for lower electronic states, 4 runs (72 to 78 atoms): 25 to 462 s each on 16 vCPUs (AMD EPYC).", "r²SCAN+rVV10 single point on a slab, with a search for lower electronic states, 2 runs (72 to 78 atoms): 122 to 496 s each on 16 vCPUs (AMD EPYC, Intel Xeon).", "optB88-vdW single point on a slab, with a search for lower electronic states, 2 runs (72 to 78 atoms): 38 to 61 s each on 16 vCPUs (AMD EPYC).", "RPBE single point on a slab, with a search for lower electronic states, 2 runs (72 to 78 atoms): 29 to 41 s each on 16 vCPUs (AMD EPYC).", "rev-vdW-DF2 force constants of an adsorbate by finite differences in the DFT code (78 atoms): 1,005 s on 16 vCPUs (AMD EPYC)."]}